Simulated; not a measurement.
{"formula": "Mg2Ge", "space_group": "Fm-3m", "property": "relaxed structure and ground state", "method": {"name": "HSEsol", "program": "dft", "in_general": "The crystal is relaxed with density functional theory in a plane-wave PAW code, using HSEsol, a hybrid of PBEsol with a quarter of exact exchange at short range, with spin. DFT starts from a learned potential's guess (PET-MAD or PET-OMat) where that lies near the starting structure, and from the starting structure too where the guess goes far. A few collinear magnetic orders are tried wherever a moment survives, and the relaxation keeps the starting symmetry unless such an order lowers it. All this is at 0 K, for perfectly ordered crystals, without zero-point energy, spin–orbit coupling, a Hubbard U or long-range dispersion forces. Here r²SCAN relaxes each crystal first and searches its magnetic orders. HSEsol then relaxes it again on a coarser k-mesh, and its energy is corrected to the usual mesh by the change that r²SCAN shows between the two. In HSE06, where we tested it, that leaves an error of about 2 meV per atom in an insulator, and up to 20 in a metal. Where both functionals give a crystal no moments and a gap of over 0.15 eV, and r²SCAN shows that the coarser mesh displaces its structure, that is corrected in the same way.", "caveats": ["HSEsol keeps HSE06's screening length, which HSE06's authors chose partly by its agreement with 13 solids' measured band gaps, and this crystal may have been among them."]}, "values": {"volume_Å3_per_atom": 21.25, "density_g_per_cm3": 3.16, "formation_energy_eV_per_atom": -0.327, "band_gap_eV": 0.47, "least_direct_gap_eV": 1.76, "magnetic_order": "none"}, "structure": {"cell": {"a": 6.341}, "sites": [["Mg", "8c", 0.25, 0.25, 0.25], ["Ge", "4a", 0, 0, 0]], "relaxed_in": "HSEsol", "starting_structure": "a measured one from the Crystallography Open Database", "before_relaxation": {"space_group": "Fm-3m", "cell": {"a": 6.378}, "sites": [["Mg", "8c", 0.25, 0.25, 0.25], ["Ge", "4a", 0, 0, 0]]}}, "measured": ["Measured at an unlisted temperature: a = 6.378 Å (Wyckoff, Crystal Structures, volume 1, 1963; COD 9009014). That cell is probably in the old kX units, and so may be 0.2% too short. The relaxed volume is 1.7% smaller."], "notes_on_the_results": {"notes": ["Relaxed Mg₂Ge: space group Fm-3m, 3 atoms in the primitive cell, 21.25 Å³ per atom, 3.16 g/cm³", "Neighbours: Mg has 4 Ge at 2.75 Å and 6 Mg at 3.17 Å. Ge has 8 Mg at 2.75 Å [cube].", "Formation energy: −0.327 eV per atom, from hcp Mg (space group P6_3/mmc) and Ge (space group Fd-3m).", "Magnetism: no moments.", "r²SCAN had relaxed the crystal to 21.51 Å³ per atom.", "Band gap (HSEsol): 0.47 eV, indirect, from Γ to X. The least direct gap is 1.76 eV, at Γ. On this structure r²SCAN's gap is 0.43 eV, and its least direct gap is 1.74 eV."]}, "run_times": {"this_calculation": ["The learned potential PET-MAD, first guess at the structure, which DFT may not use (3 atoms): 15 s on 4 vCPUs (AMD EPYC).", "r²SCAN single point, 4 runs (3 atoms): from 1 s (5×5×5 k-mesh) to 5 s (8×8×8 k-mesh) on 4 vCPUs (Intel Xeon), summing to 10 s.", "r²SCAN relaxation (3 atoms, 7×7×7 k-mesh, 2 steps): 7 s on 4 vCPUs (Intel Xeon).", "HSEsol relaxation (3 atoms, 5×5×5 k-mesh, 4 steps): 14 s on 16 vCPUs (Intel Xeon).", "r²SCAN single point with band energies, 3 runs (3 atoms, 7×7×7 k-mesh): from 2 s (bands at 72 k-points) to 2 s (bands at 11 k-points) on 4 vCPUs (Intel Xeon), summing to 6 s.", "HSEsol single point with band energies (3 atoms, 6×6×6 k-mesh, bands at 1 k-point): 8 s on 16 vCPUs (Intel Xeon).", "Together these used 8.4 vCPU-minutes."]}}